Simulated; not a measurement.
{"formula": "Tl2BaIrO6", "space_group": "Pmn2_1", "property": "orbital make-up of the electronic states", "method": {"name": "r²SCAN, with Löwdin's projections of the states", "program": "our DFT code", "known_error": "In our tests on 61 crystals, our DFT code and VASP agreed within 0.05 eV on a centre and 1 point on a share nine times in ten, but another choice of orbitals often changes a share by 10 to 60% of itself, and typically moves a centre by 0.1 eV, or by 0.3 for an early metal's d and 0.7 for a metal's p."}, "notes": ["Our DFT code projects the states on free atoms' orbitals, made orthogonal by Löwdin's method, and our own script averages over energy, so counts and shares are approximate.", "A shell's centre is the mean energy of the middle 80% of its filled states, over all its element's atoms, and its marks are the means around their 10% and 90% points. Its count includes its share of the bonds, so a formally empty shell has one too.", "What a shell has below the lowest energy that is counted, as in the 2s bands of N, O and F, is left out, so its count can be short.", "Energies are from the Fermi level, and states are counted down to −12 eV, or −17 for Tl 6s and Ba 5p. A shell may have gaps between its marks, so its centre is a mean and needn't be a level. Weight in a distant band can pull a mark far out, and the centre too.", "Densities of states are of both spins, and are converged to about 5%, except beside narrow peaks and in dips. Those at the Fermi level are averaged over about 0.1 eV, so beside a steep edge they take in its tail.", "The rest of the states lies in shells that aren't named, such as most elements' outer s, or in no orbital, as between the atoms. Most metals' empty p shells aren't projected on, so their neighbours' counts and shares take in part of that weight.", "The empty d shell of Ba is projected on for the shares, and not for the counts.", "The d shell of Ba is wide enough to take in part of the neighbours' states, so its weight at the Fermi level can be too high.", "These states are calculated without spin–orbit coupling, which would split Ba 5p, Ir 5d and Tl 6p.", "The remaining notes are on the crystal's structure and ground state.", "Without a U, r²SCAN can turn an insulating oxide or halide with moments into a metal.", "The magnetic orders were compared without spin–orbit coupling, which is strong on Ir, and can change which is lowest.", "r²SCAN can give a metal moments that are too large, or that the real one lacks, and can choose the wrong order."], "caution": "The crystal's structure or ground state is in some doubt; see the notes after the results.", "values": {"filled_shells": {"Tl 6s": {"electrons_per_atom": 1.1, "centre_eV": -5.46, "lower_mark_eV": -7.5, "upper_mark_eV": -1.0}, "Tl 6p": {"electrons_per_atom": 0.7, "centre_eV": -3.97, "lower_mark_eV": -6.5, "upper_mark_eV": -1.2}, "Ba 5p": {"electrons_per_atom": 5.8, "centre_eV": -12.15, "lower_mark_eV": -12.3, "upper_mark_eV": -10.4}, "Ir 5d": {"electrons_per_atom": 6.3, "centre_eV": -4.1, "lower_mark_eV": -6.8, "upper_mark_eV": -0.5}, "O 2p": {"electrons_per_atom": 4.9, "centre_eV": -3.61, "lower_mark_eV": -6.6, "upper_mark_eV": -1.6}}, "states_at_the_fermi_level_per_eV_per_atom": 0.2, "mean_states_per_eV_per_atom_in_ranges_from_the_fermi_level": {"−1.5 to 0 eV": 0.33, "−0.3 to 0 eV": 0.24, "0 to 0.3 eV": 0.12, "0 to 1.5 eV": 0.21}, "shares_at_the_fermi_level_percent": {"Ir 5d": 45, "O 2p": 37, "Tl 6s": 6, "Tl 6p": 6, "Ba 5d": 1, "the rest": 4}, "states_at_the_fermi_level_per_eV_per_atom_of_its_element": {"Tl 6s": 0.064, "Tl 6p": 0.06, "Ba 5d": 0.029, "Ir 5d": 0.92, "O 2p": 0.12}}, "structure": {"cell": {"a": 8.209, "b": 5.904, "c": 6.138}, "sites": [["Tl", "4b", 0.2179, 0.2146, 0], ["Ba", "2a", 0, 0.3092, 0.4819], ["Ir", "2a", 0, 0.7266, 0.024], ["O", "2a", 0, 0.011, 0.182], ["O", "2a", 0, 0.4263, 0.8757], ["O", "4b", 0.1674, 0.5929, 0.208], ["O", "4b", 0.1711, 0.8623, 0.8411]], "relaxed_in": "r²SCAN", "starting_structure": "a calculated one from the Alexandria database"}, "ground_state": {"method": "r²SCAN", "program": "our DFT code", "energy_above_hull_meV_per_atom": 60, "magnetic_order": "ferromagnetic", "kind_of_order_is_decided_in_this_method": false}, "notes_on_the_results": {"notes": ["Within 1.5 eV of the Fermi level the density of states, per eV and atom and averaged over about 0.1 eV, is highest (0.52) at −0.60 eV. It stays above half of that from −1.28 to −0.18 eV. Within 1.5 eV of the Fermi level it is lowest (0.088) at the lower end of that range.", "The remaining notes are on the crystal's structure and ground state.", "The crystal's relaxation began in space group P2_1/c with 20 atoms in the primitive cell, and didn't keep that symmetry.", "The magnetic order is undecided, since the lowest states are too close to rank with confidence."]}, "run_times": {"this_property": ["Our DFT code, r²SCAN single point with density of states, 2 runs (40 atoms, 108 k-points, 484-point k-mesh for the density of states, spin-polarised): 31 to 33 min each on 16 vCPUs (Intel Xeon).", "Of these, the runs added for the analysis of the shells (methods run: r²SCAN) used 8.4 vCPU-hours.", "Of these, the runs added for the analysis of the Fermi level (methods run: r²SCAN) used 8.9 vCPU-hours.", "A calculation may also rest on runs that weren't added for it."]}}